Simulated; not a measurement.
{"formula": "CeAgGe", "space_group": "P6_3mc", "property": "band gap and magnetic moments under pressure", "method": {"name": "r²SCAN, from cells of slightly less and more volume with the shape and atoms relaxed, at 0 K", "program": "dft", "known_error": "In our tests of r²SCAN on nine mostly stiff crystals without moments, the gap's dE/d ln V was on average 1.0 eV from the measured one and its dE/dP 7 meV per GPa, though a soft crystal's error per GPa can be many times that, and those tests say nothing of a magnet's slopes."}, "notes": ["The remaining notes are on the crystal's structure and ground state.", "r²SCAN leaves the 4f electron of trivalent Ce at the Fermi level, which can make an insulator a metal. A partly filled 4f shell has several states in r²SCAN, and a calculation can end in one that is up to 0.1 eV per atom above the lowest.", "In our tests on intermetallic compounds and pnictides of trivalent Ce, HSE06 closed so narrow a gap in about half, and widened it in most others. So the gap in r²SCAN can be too wide as well as too narrow, and the crystal may be a metal.", "r²SCAN can choose the wrong magnetic order, or give one to a crystal that really has none."], "caution": "Some of these results are doubtful; see the notes after them.", "values": {"gap_slope_with_pressure_meV_per_GPa": -9.1, "gap_slope_with_log_volume_eV": 0.63, "least_direct_gap_slope_with_log_volume_eV": -0.51, "log_moment_slope_with_log_volume": -0.06, "hydrostatic_bulk_modulus_GPa": 69.4}, "structure": {"cell": {"a": 4.55, "c": 7.745}, "sites": [["Ce", "2a", 0, 0, 0], ["Ag", "2b", "1/3", "2/3", 0.2291], ["Ge", "2b", "1/3", "2/3", 0.7869]], "relaxed_in": "r²SCAN", "starting_structure": "a measured one from the Crystallography Open Database"}, "ground_state": {"method": "r²SCAN", "program": "dft", "energy_above_hull_meV_per_atom": 0, "band_gap_eV": 0.1, "magnetic_order": "antiferromagnetic"}, "notes_on_the_results": {"notes": ["With 1% less and more volume (steps of 0.01 in ln V), and the shape and atoms relaxed, in the same magnetic order, the pressure changes by +0.71 and −0.68 GPa, which is a bulk modulus of 69.4 GPa. Each 1% of volume changes a by 0.19% and c by 0.62%.", "The r²SCAN gap changes by −6 meV when squeezed and by +7 meV when stretched, so dE/d ln V is 0.63 eV and dE/dP is −9.1 meV per GPa.", "The least direct gap changes by +5 meV when squeezed and by −5 meV when stretched, so its dE/d ln V is −0.51 eV and its dE/dP is 7.3 meV per GPa.", "The integral of the spin density's size, which is 0.40 μB per atom, changes by +0.06% when squeezed and by −0.06% when stretched, so d ln m/d ln V is −0.06.", "A slope of under 1 eV in the volume is within the method's error, so even its sign is unsure."]}, "run_times": {"this_property": ["r²SCAN relaxation in a fixed cell, 6 runs (12 atoms, 144 k-points, spin-polarised): from 66 s (1 step) to 3.0 min (4 steps) on 16 vCPUs, summing to 13 min.", "r²SCAN single point with band energies, 3 runs (12 atoms, 144 k-points, bands at 112 k-points, spin-polarised): 93 s to 2.0 min each on 16 vCPUs (AMD EPYC), summing to 5.1 min.", "Together these used 4.7 vCPU-hours."]}}